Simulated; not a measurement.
{"step": "AlH2F* → AlH2* + F*", "face": "D0₂₃-ZrAl₃(110)", "about": "Part of a network of reactions for the thermal atomic layer deposition of ZrAl3 on itself. The slab was cut from the crystal at rev-vdW-DF2's lattice (a = 4.007, c = 17.296 Å), and is 8.6 Å thick, with its lowest 57% of atoms held and Al outermost. In rev-vdW-DF2 it had the lowest surface energy of 26 endings of 5 low-index faces that aren't polar, each in its smallest cell, at chemical potentials midway between those of the film's equilibria with its two neighbouring solids. In rev-vdW-DF2's tests of this slab with Cl, CO and an adatom, a finer k-mesh than the energies' moved an energy of adsorption by up to 0.03 eV (1.9%), a wider cell (where the site was the same) by 0.01 eV (0.7%), and more held layers by 0.05 eV (3.6%), where the percentages are of those energies' mean size. The film is taken to be this form of the crystal, though it may grow in another, or be amorphous.", "method": "Plane-wave PAW DFT in our DFT code. rev-vdW-DF2 made the structures and vibrations, from starts that learned potentials proposed, and r²SCAN+rVV10, optB88-vdW and RPBE are single points on those structures. optB88-vdW is close kin to rev-vdW-DF2, so their agreement shows little, and RPBE has no dispersion, so it binds large fragments too weakly. A star marks what is adsorbed. Each fragment is alone in its cell on a clean face, where a film that grows is crowded and rough. Energies are electronic, with no zero-point energy unless they say so. The slab is Al66Zr18, with its lowest 48 atoms held, in a cell of 1.47 nm² by 25 Å, with a dipole correction. Its k-mesh is 2×2 shifted for structures and 3×3 shifted for energies, which are extrapolated from a Gaussian smearing of 0.2 eV. Each energy had a search for lower electronic states. rev-vdW-DF2's also tested for a magnet, and the other methods have spin only where it found one. Wavenumbers are with the slab held still, so by the reduced mass the stretch of a bond to one of its atoms is too low, by up to about half where that atom is much the lighter. Reactants and products are each at their lowest found, and apart, from runs that aren't among those timed here. Free molecules and solids were relaxed in rev-vdW-DF2 too, in cells and meshes of their own, and each method has one cutoff for them and the slab. Atoms count as bonded within 1.22 times the sum of their covalent radii plus 0.1 Å, and hollows of different stacking aren't told apart.", "search": "The learned potential PET-MAD began 18 scans and 40 guesses with the bonds half made, and refined the lowest, which it also tried at 24 other places. Another learned potential climbed from 32 copies of the lowest tops. DFT tried 2 of the lowest paths, and a lower one may exist. Moves between sites and conformers are taken to be faster than the step. One calculator jumped between all these structures, which is the likely cause of any warning on its trajectory's energy.", "known_errors": ["Against 15 barriers of small molecules on Ru, Rh, Ir and NiAl, derived from measurements (three are those of functionals that match molecular beams, one of them RPBE), the mean absolute error was 0.41 eV (46% of the mean size) in rev-vdW-DF2, 0.50 (55%) in r²SCAN+rVV10, 0.35 (39%) in optB88-vdW and 0.16 (18%) in RPBE. On average rev-vdW-DF2 put the 7 from the gas 0.56 eV (77%) too low, the 5 splittings on the surface 0.29 eV (31%) too low and the 3 recombinations 0.28 eV (22%) too high. In rev-vdW-DF2, 29 differences between them of over 0.2 eV (0.87 on average) were 58% off, and 86% had the right sign. So rev-vdW-DF2 missed our pass mark (0.2 eV and 25%, with differences under 50% off and 85% right in sign). RPBE met it. Trends between faces are barely tested. No measured case had a halogen, a precursor or a large ligand, or was on Mo or a silicide.", "In all 26 whole reactions that were checked against tabulated enthalpies (of metal halides, carbonyls and RuO₄), all four methods put the way from the gaseous precursor to the film too far uphill, by a mean 1.6 to 1.9 eV a molecule (47% to 57% of the mean size). Their spread doesn't show this error, and how it's shared among the steps is unknown.", "A random 162 steps were searched again on PET-MAD alone, about three times as hard and from another seed. In rev-vdW-DF2 its top was over 0.1 eV lower (about 14% of a typical barrier) in 24, and that much higher in 11. Only 10 of the lower ones were converged saddles that lead to the products, and those were at most 0.5 eV lower.", "As a test of the program alone, VASP made r²SCAN+rVV10 single points on the same structures for 1099 steps of smaller fragments without spin. Its barriers differed from our DFT code's by a mean 0.004 eV (0.6% of their mean size), and by at most 0.03."], "outcome": "The top is a saddle that was converged on DFT's forces, with a negative curvature along its mode. DFT relaxations from its two sides gave the structures before and after it. Those could stop at 0.05 eV/Å, so either may be a shelf and no true minimum.", "top_above_the_reactants_eV": {"rev-vdW-DF2": 0.51, "r²SCAN+rVV10": 0.6, "optB88-vdW": 0.52, "RPBE": 0.47, "range": "0.13 eV, 25% of their mean size (0.09 eV without RPBE)"}, "top_above_the_free_molecule_eV": {"rev-vdW-DF2": -1.53, "r²SCAN+rVV10": -1.72, "optB88-vdW": -1.48, "RPBE": -1.14, "range": "0.58 eV, 40% of their mean size (0.24 eV without RPBE)", "signs": "agree"}, "reaction_energy_eV": {"rev-vdW-DF2": 0.23, "r²SCAN+rVV10": 0.26, "optB88-vdW": 0.27, "RPBE": 0.23, "range": "0.04 eV, 16% of their mean size (0.04 eV without RPBE)", "signs": "agree"}, "rates": {"about": "By transition-state theory, at kT/h over the highest in free energy of the top and the two sides, with no tunnelling, diffusion or count of equivalent paths. Where two fragments meet, a constant is per site, and is to be multiplied by both coverages. The adsorbate's atoms vibrate harmonically on a rigid slab, with imaginary modes and those under 50 cm⁻¹ raised to that, which understates the entropy of what is loosely bound.", "°C": [200, 300, 400], "forward": {"rev-vdW-DF2_zero_point_change_to_the_top_eV": -0.02, "rev-vdW-DF2_prefactor_over_the_top_at_300_°C_per_s": "8.7e+12", "log10_rate_constant_per_s": {"rev-vdW-DF2": [7.7, 8.6, 9.3], "r²SCAN+rVV10": [6.8, 7.9, 8.7], "optB88-vdW": [7.6, 8.6, 9.3], "RPBE": [8.2, 9.0, 9.6], "range": [1.4, 1.1, 0.9], "range_without_RPBE": [0.9, 0.7, 0.6]}}, "backward": {"rev-vdW-DF2_zero_point_change_to_the_top_eV": 0.0, "rev-vdW-DF2_prefactor_over_the_top_at_300_°C_per_s": "4.7e+12", "log10_rate_constant_per_s": {"rev-vdW-DF2": [9.7, 10.2, 10.6], "r²SCAN+rVV10": [9.0, 9.7, 10.1], "optB88-vdW": [10.0, 10.5, 10.8], "RPBE": [10.1, 10.6, 10.9], "range": [1.1, 0.9, 0.8], "range_without_RPBE": [1.0, 0.8, 0.7]}}, "from_the_gas": {"about": "Of an ideal gas that is trapped at every collision, and then either leaves or takes this step, on 15 sites a nm².", "collisions_per_site_and_s_at_10_Pa": [12000.0, 11000.0, 9800.0], "log10_chance_per_collision": {"rev-vdW-DF2": [0.0, 0.0, 0.0], "r²SCAN+rVV10": [0.0, 0.0, 0.0], "optB88-vdW": [0.0, 0.0, 0.0], "RPBE": [0.0, 0.0, 0.0], "range": [0.0, 0.0, 0.0], "range_without_RPBE": [0.0, 0.0, 0.0]}}}, "in_rev-vdW-DF2": {"apart": {"AlH2F*": "Al to 3 Al and 1 Zr; F to 1 Al; H to 1 Al", "AlH2*": "Al to 3 Al and 1 Zr; H to 1 Al", "F*": "F to 2 Al"}, "along_the_path": {"before": {"eV_against_the_top_on_the_structures_mesh": -0.41, "parting_Al1–F2_Å": 1.87, "bonded": "Al to 3 Al and 1 Zr; F to 1 Al; H to 1 Al"}, "top": {"eV_against_the_top_on_the_structures_mesh": 0.0, "parting_Al1–F2_Å": 3.18, "bonded": "Al to 3 Al and 1 Zr; F to 1 Al; H to 1 Al"}, "after": {"eV_against_the_top_on_the_structures_mesh": -0.25, "parting_Al1–F2_Å": 3.71, "bonded": "Al to 3 Al and 1 Zr; F to 2 Al; H to 1 Al"}}, "at_the_top": {"bonds_to_the_slab_Å": {"Al1–Al(s)": [2.67, 2.85, 3.03], "Al1–Zr(s)": [2.77], "F2–Al(s)": [1.73], "H4–Al(s)": [1.74]}, "own_bonds_Å": {"Al1–H3": 1.59, "Al1–H4": 1.81}, "bader_charge_e": -1.47, "bader_charges_e": {"Al1": 1.0, "F2": -0.92, "H3": -0.68, "H4": -0.86}, "work_function_eV": {"clean": 4.21, "with_it": 4.57}, "d_band_centre_of_the_bonded_atoms_when_clean_eV": 1.24, "largest_move_of_a_slab_atom_Å": 0.18, "wavenumbers_cm-1": "73i 101 123 189 254 344 460 509 518 1110 1319 1843", "structure_Å": "Al1 0.00 0.00 1.23; F2 -3.14 0.27 1.65; H3 0.30 0.50 2.72; H4 0.04 -1.79 1.50; Zr(s) -0.25 0.43 -1.50; Al(s) -2.66 0.95 0.13; Al(s) 2.39 -0.11 -0.32; Al(s) 0.30 -2.26 -0.15"}}, "notes": ["No barrier was sought between the gas and its adsorbed state."], "run_times": ["a search for a fragment's poses with the learned potential PET-MAD (88 atoms): 145 s on 16 vCPUs (AMD EPYC).", "a search for a step's saddles with the learned potential PET-MAD (88 atoms): 604 s on 16 vCPUs (Intel Xeon).", "rev-vdW-DF2 search for a saddle and its ends in our DFT code, with the learned potential PET-MAD choosing the steps (88 atoms): 576 s on 16 vCPUs (Intel Xeon).", "rev-vdW-DF2 relaxation of a slab in our DFT code (84 atoms): 34 s on 16 vCPUs (Intel Xeon).", "rev-vdW-DF2 single point on a slab in our DFT code, with a search for lower electronic states, 3 runs (84 to 88 atoms): 63 to 272 s each on 16 vCPUs (AMD EPYC, Intel Xeon).", "r²SCAN+rVV10 single point on a slab in our DFT code, with a search for lower electronic states, 2 runs (84 to 88 atoms): 99 to 162 s each on 16 vCPUs (AMD EPYC, Intel Xeon).", "optB88-vdW single point on a slab in our DFT code, with a search for lower electronic states, 2 runs (84 to 88 atoms): 53 to 56 s each on 16 vCPUs (AMD EPYC).", "RPBE single point on a slab in our DFT code, with a search for lower electronic states, 2 runs (84 to 88 atoms): 28 to 31 s each on 16 vCPUs (AMD EPYC).", "searches for saddles and their ends with a learned potential, and not DFT (88 atoms): 22 s on one shared H100.", "rev-vdW-DF2 force constants of an adsorbate by finite differences in our DFT code (88 atoms): 483 s on 16 vCPUs (Intel Xeon)."]}